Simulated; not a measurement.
{"formula": "CrPd14Sn", "space_group": "P4/mmm", "property": "plasma frequency and Fermi velocity", "method": {"name": "r²SCAN", "program": "The DFT code and BoltzTraP2 26.3.1", "known_error": "In our tests on 28 metals, its plasma frequencies missed the measured ones by 13% in the median and were mostly too high, most of all in the magnets Fe and FeSn, at 1.7 and 2.6 times the measured."}, "notes": ["BoltzTraP2 interpolated the bands from 10115 irreducible k-points. The sums over the Fermi surface are at 300 K, without spin–orbit coupling. The plasma frequency is Drude's, unscreened. All electrons are taken to have one mean free path λ, which isn't calculated. Correlations that make electrons heavier are left out.", "These are the figures of the magnetic order that is given, and can change much with that order.", "The remaining notes are on the crystal's structure and ground state.", "r²SCAN puts the magnetic metals Cr, Fe and Co too low in energy beside many of their compounds, so one that has been made can seem unstable, most of all where that element is among its competing phases.", "r²SCAN can give a metal moments that are too large, or that the real one lacks, and can choose the wrong order."], "caution": "The crystal's structure or ground state is in some doubt; see the notes after the results.", "structure": {"cell": {"a": 5.569, "c": 7.81}, "sites": [["Cr", "1a", 0, 0, 0], ["Pd", "1b", 0, 0, 0.5], ["Pd", "1d", 0.5, 0.5, 0.5], ["Pd", "2e", 0, 0.5, 0.5], ["Pd", "2f", 0, 0.5, 0], ["Pd", "8r", 0.248, 0.248, 0.2482], ["Sn", "1c", 0.5, 0.5, 0]], "relaxed_in": "r²SCAN", "starting_structure": "a calculated one from the Alexandria database"}, "values": {"plasma_frequency_eV": 4.11, "rms_fermi_velocity_1e5_m_per_s": 2.81, "resistivity_times_mean_free_path_1e-16_ohm_m2": 9.56, "lowest_plasma_frequency_eV": 3.68, "highest_plasma_frequency_eV": 4.31, "resistivity_times_mean_free_path_along_best_axis_1e-16_ohm_m2": 8.9, "resistivity_times_mean_free_path_along_worst_axis_1e-16_ohm_m2": 11.2, "spin_polarisation_of_current_percent": -1}, "ground_state": {"method": "r²SCAN", "program": "dft", "energy_above_hull_meV_per_atom": 16, "magnetic_order": "ferromagnetic", "kind_of_order_is_decided_in_this_method": false}, "notes_on_the_results": {"notes": ["The plasma frequency is 4.31 eV in the ab plane and 3.68 along c, with a root mean square of 4.11.", "The resistivity times λ is 8.90 × 10⁻¹⁶ Ω m² in the ab plane and 11.2 along c, with a harmonic mean of 9.56.", "The mean plasma frequency is 2.89 eV for the majority spin and 2.93 eV for the minority spin, which add in squares. In these sums the two spins have 0.78 and 0.46 states per eV and atom, with root-mean-square velocities of 2.49 and 3.27 × 10⁵ m/s. With one relaxation time, the current's spin polarisation is 1%, in favour of the minority spin.", "The remaining notes are on the crystal's structure and ground state.", "The magnetic order is undecided, since the lowest states are too close to rank with confidence."]}, "run_times": {"this_property": ["r²SCAN single point with band energies, 76 runs (16 atoms, 864 k-points, spin-polarised): from 37 s (bands at 40 k-points) to 4.6 min (bands at 266 k-points) on 16 vCPUs, summing to 2.3 h.", "BoltzTraP2, band interpolation and Boltzmann transport, 5 runs (16 atoms, 35 bands): from 7 s (40 irreducible k-points) to 32 s (1,404 irreducible k-points) on 4 vCPUs (AMD EPYC), summing to 69 s.", "BoltzTraP2, band interpolation and Boltzmann transport, 2 runs (16 atoms, 35 bands): 1.7 min (3,672 irreducible k-points) and 9.9 min (10,115 irreducible k-points) on 32 vCPUs.", "Together these used 43 vCPU-hours."]}}